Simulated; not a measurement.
{"formula": "Ba6Te5S", "space_group": "C2/m", "property": "orbital make-up of the electronic states", "method": {"name": "r²SCAN+rVV10, with Löwdin's projections of the states", "program": "our DFT code", "known_error": "In our tests on 61 crystals, our DFT code and VASP agreed within 0.05 eV on a centre and 1 point on a share nine times in ten, but another choice of orbitals often changes a share by 10 to 60% of itself, and typically moves a centre by 0.1 eV, or by 0.3 for an early metal's d and 0.7 for a metal's p."}, "notes": ["Our DFT code projects the states on free atoms' orbitals, made orthogonal by Löwdin's method, and our own script averages over energy, so counts and shares are approximate.", "A shell's centre is the mean energy of the middle 80% of its filled states, over all its element's atoms, and its marks are the means around their 10% and 90% points. Its count includes its share of the bonds, so a formally empty shell has one too.", "Energies are from the valence-band top, and states are counted down to −17 eV. A shell may have gaps between its marks, so its centre is a mean and needn't be a level. Weight in a distant band can pull a mark far out, and the centre too.", "The shares of the highest filled and the lowest empty state are means over any states that are degenerate with them. Those within 0.3 eV can differ, since a flatter band nearby can outweigh that state.", "The rest of the states lies in shells that aren't named, such as most elements' outer s, or in no orbital, as between the atoms. Most metals' empty p shells aren't projected on, so their neighbours' counts and shares take in part of that weight.", "The empty d shell of Ba is projected on for the shares, and not for the counts.", "The d shell of Ba is wide enough to take in part of the neighbours' states, so its weight in the filled states can be too high.", "These states are calculated without spin–orbit coupling, which would split Ba 5p and Te 5p.", "The remaining notes are on the crystal's structure and ground state.", "The gap in r²SCAN+rVV10 is typically 20 to 30% too narrow, by our tests.", "With spin–orbit coupling a gap in r²SCAN+rVV10 is usually too narrow, so it needn't be nearer the real one than the gap without."], "values": {"filled_shells": {"Ba 5p": {"electrons_per_atom": 6.0, "centre_eV": -12.49, "lower_mark_eV": -12.7, "upper_mark_eV": -12.0}, "Te 5s": {"electrons_per_atom": 1.9, "centre_eV": -9.26, "lower_mark_eV": -10.4, "upper_mark_eV": -9.1}, "Te 5p": {"electrons_per_atom": 5.4, "centre_eV": -0.95, "lower_mark_eV": -1.7, "upper_mark_eV": -0.4}, "S 3p": {"electrons_per_atom": 5.5, "centre_eV": -1.34, "lower_mark_eV": -1.8, "upper_mark_eV": -0.9}}, "shares_within_0.3_eV_of_the_valence_band_top_percent": {"Te 5p": 87, "Ba 5d": 8, "S 3p": 3, "the rest": 3}, "shares_within_0.3_eV_of_the_conduction_band_bottom_percent": {"Ba 5d": 95, "Te 5p": 2, "the rest": 3}, "shares_of_the_highest_filled_state_percent": {"Te 5p": 93, "S 3p": 4, "Ba 5d": 1, "the rest": 3}, "shares_of_the_lowest_empty_state_percent": {"Ba 5d": 98, "the rest": 2}}, "structure": {"cell": {"a": 8.474, "b": 14.668, "c": 8.464, "beta": 109.52}, "sites": [["Ba", "4i", 0.263, 0, 0.7421], ["Ba", "8j", 0.2398, 0.3408, 0.7417], ["Te", "2a", 0, 0, 0], ["Te", "4g", 0, 0.3294, 0], ["Te", "4h", 0, 0.1662, 0.5], ["S", "2d", 0, 0.5, 0.5]], "relaxed_in": "r²SCAN+rVV10", "starting_structure": "a calculated one from the Alexandria database"}, "ground_state": {"method": "r²SCAN+rVV10", "program": "our DFT code", "energy_above_hull_meV_per_atom": 23, "magnetic_order": "none"}, "notes_on_the_results": {"notes": ["The highest energy at which Ba 5p holds most of the states is −12.32 eV, and the next band begins 1.55 eV above that."]}, "run_times": {"this_property": ["Our DFT code, r²SCAN+rVV10 single point with density of states, 2 runs (12 atoms, 4×4×4 k-mesh, 448-point k-mesh for the density of states): 51 to 54 s each on 16 vCPUs (AMD EPYC).", "Of these, the runs added for the analysis of the shells (methods run: r²SCAN+rVV10) used 14 vCPU-minutes.", "Of these, the runs added for the analysis of the band edges (methods run: r²SCAN+rVV10) used 14 vCPU-minutes.", "A calculation may also rest on runs that weren't added for it."]}}